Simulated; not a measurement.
{"formula": "Bi2CuO4", "space_group": "I4cm", "property": "magnetic ground state among collinear orders", "method": {"name": "r²SCAN", "program": "dft", "known_error": "On insulators without a U in our tests, it told rightly whether a magnet has a net moment or is an antiferromagnet in 124 of 135, missed measured ordered moments by 0.4 μB on average, and gave an order to 9 of 22 that really have none. Its competing phases and elements may have used one too. Put on one zero, their energies agreed within 0.13 meV per atom in nine of ten, but about one magnetic run in fifty ended in another state."}, "notes": ["The moments are spins alone, and a site's is that within a sphere whose radius is about 0.4 of its atom's shortest bond.", "The values with spin–orbit coupling rest on a further run, with no atom moved and the spins started along c. All the others leave it out.", "A real form can lie above another if it is made at high pressure or temperature. DFT can also misrank two forms, as r²SCAN puts rutile above anatase, and hcp Co above bcc.", "r²SCAN binds monovalent Cu in oxides too weakly against divalent Cu and the metal, by about 0.1 eV for each Cu atom in our test against measurement. So it makes Cu₂O unstable against CuO and Cu, though the real one is stable."], "caution": "Some of these results are doubtful; see the notes after them.", "structure": {"cell": {"a": 8.858, "c": 5.532}, "sites": [["Bi", "8c", 0.1696, 0.6696, 0], ["Cu", "4a", 0, 0, 0.2046], ["O", "16d", 0.1119, 0.1861, 0.1893]], "relaxed_in": "r²SCAN", "starting_structure": "a calculated one from the Alexandria database"}, "values": {"magnetic_order": "antiferromagnetic", "kind_of_order_is_decided_in_this_method": true, "net_moment_μB_per_formula_unit": 0.0, "site_moments_μB": {"Cu": [0.6, -0.6], "O": [0.06, -0.06]}, "with_spin_orbit": {"sizes_of_spin_moments_μB": {"Cu": 0.59}}, "without_it_on_the_same_k_points": {"sizes_of_spin_moments_μB": {"Cu": 0.6}}, "list_of_orders": [{"order": "the ground state's order (spins opposed in all of the Cu–Cu pairs at 2.76 Å and all at 6.27 Å)", "energy_meV_per_magnetic_atom": -50}, {"order": "spins opposed in half of the Cu–Cu pairs at 2.76 Å and all at 6.27 Å", "energy_meV_per_magnetic_atom": -49}, {"order": "spins opposed in none of the Cu–Cu pairs at 2.76 Å and all at 6.27 Å", "energy_meV_per_magnetic_atom": -48}, {"order": "spins opposed in half of the Cu–Cu pairs at 2.76 Å and half at 6.27 Å", "energy_meV_per_magnetic_atom": -27}, {"order": "parallel spins", "energy_meV_per_magnetic_atom": 0}]}, "ground_state": {"method": "r²SCAN", "program": "dft", "energy_above_hull_meV_per_atom": 88}, "notes_on_the_results": {"notes": ["By their coarse meshes of k-points, the list's energies can be several meV off.", "The crystal lies 88 meV per atom above another structure of this formula, a measured one (COD 1006031) in space group P4/ncc.", "Spins are opposed in all of the Cu–Cu pairs at 2.77 Å. The spins form alternating (101) layers, 2.3 Å apart.", "This is the lowest state found from nine collinear starts. The list's distances and energies, per Cu, are from rougher runs with fewer k-points, on the structure relaxed from parallel spins. With the two compared states relaxed and with the full k-points, this state lies 51 meV per Cu below parallel spins. The list leaves out further states, from −26 up.", "Without a U, the gap in r²SCAN of a compound with moments on an open d shell can be several times too narrow."]}}